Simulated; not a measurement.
{"formula": "VMoSi", "space_group": "P-62m", "property": "optical response and colour of a metal", "method": {"name": "r²SCAN", "program": "dft", "known_error": "In our tests on 21 metals, its reflectance near 633 nm missed the measured one by 4 percentage points in the median, but by 19 to 28 in copper, TiN and AuAl₂, and in an earlier test by 38 in VN."}, "notes": ["The spectrum is that of independent particles, without local fields or spin–orbit coupling. The free electrons' damping isn't calculated, but taken as 0.1 eV. The transitions between bands are smeared by 0.1 eV, and their lifetimes, which would smooth peaks and dips, are left out.", "A reflectance is a flat surface's at normal incidence, and the colour is that of its mirror reflection in daylight. They and ε are means over polarisations. The film is free-standing and has that mean ε, and the sunlight is AM1.5G. The sphere is far smaller than the wavelength, and a value for a range is a mean over photon energy. The dip is the lowest clear local minimum from 390 to 750 nm, and its place is only rough.", "The lowest plasmon is taken as the first energy at which ε₁ rises through zero with an ε₂ under 2, or under 5 if that zero is sharp. The strongest peak of energy loss can lie far higher. Over 8 eV ε₁ often grazes zero, so the plasmon can be many eV wide, and another zero could have counted. Its energy hasn't been tested against measurement."], "structure": {"cell": {"a": 6.635, "c": 3.228}, "sites": [["V", "3f", 0.2577, 0, 0], ["Mo", "3g", 0.6009, 0, 0.5], ["Si", "1b", 0, 0, 0.5], ["Si", "2c", "1/3", "2/3", 0]], "relaxed_in": "r²SCAN", "starting_structure": "a calculated one from the Alexandria database"}, "values": {"unscreened_plasma_energy_of_free_electrons_eV": 2.19, "least_unscreened_plasma_energy_over_polarisations_eV": 1.96, "polarisation_of_plasmon_and_onset": "along c", "lowest_plasmon_eV": 21.63, "interband_onset_eV": null, "reflectance_percent": {"450 nm": 54, "550 nm": 56, "633 nm": 65, "650 nm": 64}, "permittivity_at_633_nm": {"ε1": -5.7, "ε2": 35}, "dip_in_reflectance": {"wavelength_nm": 480, "reflectance_percent": 50}, "interband_ε2": {"0.5 eV": 74, "0.75 eV": 71, "1 eV": 51, "1.25 eV": 44, "1.5 eV": 41, "2 eV": 32, "3 eV": 23, "5 eV": 11}, "plasmonic_quality_−ε1/ε2_at_633_nm": 0.16, "colour_CIELAB": {"L*": 80, "a*": 6, "b*": 4, "C*": 7}, "sunlight_absorbed_by_an_opaque_piece_percent": 39, "daylight_through_a_10_nm_film_percent": 19, "width_of_hyperbolic_range_eV": 0.0, "absorption_of_a_small_sphere_in_water_um2_per_um3": {"400 to 700 nm": 11, "700 to 1350 nm": 3.1}, "mean_interband_ε2_from_800_to_2500_nm": 55}, "ground_state": {"method": "r²SCAN", "program": "dft", "energy_above_hull_meV_per_atom": 97, "magnetic_order": "none"}, "notes_on_the_results": {"notes": ["The free electrons' plasma energy is 2.19 eV (2.0 across c and 2.6 along c). The plasmon is given for light polarised along c, where the crystal conducts best. That polarisation's ε₁ first rises through zero at 0.19 eV, but with an ε₂ of 100 that is too damped to count as a plasmon. The lowest zero that is sharp, or has little loss, is the plasmon at 21.63 eV.", "Up to 8 eV, the mean ε₂ of the transitions between bands has a local peak of 73 at 0.6 eV. For light polarised along c, the ε₂ of the transitions between bands is already over 1 at 0.3 eV, the lowest energy that is looked at, so no onset is given. A clear window, in which it stays under 1 just above the plasmon, is looked for only where the plasmon lies under 5 eV.", "At 633 nm, depending on the polarisation, it reflects 67% across c and 60% along c, a contrast of 7 points.", "The absorption of a small sphere of it in water has no strong, clear peak between 0.5 and 5 eV, but rises to 47 μm² per μm³ by 5 eV. The sphere's plasmon needs ε₁ near −3.5 and a small ε₂.", "From 7.61 eV to 8 eV, the highest that is looked at, ε₁ is negative for one polarisation and positive for another, and that is the widest of several such stretches. But to count as hyperbolic it has to be larger in size than ε₂ in both, and no such range is 0.05 eV wide. Within that stretch it comes nearest at 7.75 eV, where ε is −1.1 + 6.4i across c and 0.90 + 5.2i along c."]}, "run_times": {"this_property": ["r²SCAN single point with independent-particle optics (9 atoms, 686 k-points, 116 bands, k·p interpolation between the k-points): 52 s on 4 vCPUs (AMD EPYC)."]}}